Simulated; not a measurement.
{"formula": "Sr8Sb5I", "space_group": "I-4", "property": "band gap under pressure", "method": {"name": "r²SCAN+rVV10, from cells of slightly less and more volume with the shape and atoms relaxed, at 0 K", "program": "dft", "known_error": "In our tests of r²SCAN on nine mostly stiff crystals without moments, the gap's dE/d ln V was on average 1.0 eV from the measured one and its dE/dP 7 meV per GPa, though a soft crystal's error per GPa can be many times that."}, "notes": ["The slopes leave out spin–orbit coupling, which can change them.", "The remaining notes are on the crystal's structure and ground state.", "The gap in r²SCAN+rVV10 is typically 20 to 30% too narrow, by our tests.", "With spin–orbit coupling a gap in r²SCAN+rVV10 is usually too narrow, so it needn't be nearer the real one than the gap without."], "caution": "Some of these results are doubtful; see the notes after them.", "values": {"gap_slope_with_pressure_meV_per_GPa": null, "gap_slope_with_log_volume_eV": null, "least_direct_gap_slope_with_log_volume_eV": null, "hydrostatic_bulk_modulus_GPa": 33.7}, "structure": {"cell": {"a": 9.994, "c": 9.977}, "sites": [["Sr", "8g", 0.0743, 0.3146, 0.933], ["Sr", "8g", 0.075, 0.166, 0.3023], ["Sb", "2a", 0, 0, 0], ["Sb", "8g", 0.1321, 0.249, 0.6181], ["I", "2c", 0, 0.5, 0.25]], "relaxed_in": "r²SCAN+rVV10", "starting_structure": "a calculated one from the Alexandria database"}, "ground_state": {"method": "r²SCAN+rVV10", "program": "dft", "energy_above_hull_meV_per_atom": 0, "band_gap_eV": 1.6, "band_gap_with_spin_orbit_eV": 1.43, "magnetic_order": "none"}, "notes_on_the_results": {"notes": ["With 2% less and more volume (steps of 0.02 in ln V), and the shape and atoms relaxed, the pressure changes by +0.70 and −0.64 GPa, which is a bulk modulus of 33.7 GPa. Each 1% of volume changes a by 0.34% and c by 0.32%.", "The r²SCAN+rVV10 gap changes by −18 meV when squeezed and by +8 meV when stretched. Those make no single slope. The squeezed side alone gives a dE/d ln V of 0.90 eV and the stretched side 0.42, and neither counts as a result.", "The least direct gap changes by −18 meV when squeezed and by +8 meV when stretched. Those make no single slope. The squeezed side alone gives a dE/d ln V of 0.90 eV and the stretched side 0.42, and neither counts as a result."]}, "run_times": {"this_property": ["r²SCAN+rVV10 relaxation in a fixed cell, 5 runs (14 atoms, 72 k-points): from 5 s (1 step) to 22 s (3 steps) on 16 vCPUs, summing to 53 s.", "r²SCAN+rVV10 single point with band energies, 3 runs (14 atoms, 3×3×3 k-mesh, bands at 9 k-points): 10 s each on 4 vCPUs (AMD EPYC), summing to 30 s.", "Together these used 16 vCPU-minutes."]}}